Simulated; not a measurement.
{"formula": "RbSmP4O12", "space_group": "C2/c", "property": "large polarons", "method": {"name": "r²SCAN, by Fröhlich's model and Feynman's solution of it, from the band masses, the Born charges and the vibrations at Γ", "program": "our DFT code", "known_error": "In our tests on six simple semiconductors and halides, the electrons' coupling lay within 20% of the value that follows from measurements in five (listed by Devreese, arXiv:cond-mat/0004497) and was half of it in CuCl (whose measured phonon we took from memory), and holes, edges of d or f bands and compounds of Pb, Bi or Po weren't tested; none of those tests used our PAW files with 4f in the core."}, "notes": ["With 4f held in the core, the band edges are those of the other electrons, and the real crystal may have a 4f level between them.", "Masses are in electron masses, at the polar phonons' energy from each band edge, and α is the Fröhlich coupling. The model leaves out short-range forces, which can trap a carrier whatever its α.", "Here k is in the reciprocal vectors of the cell that is given.", "The remaining notes are on the crystal's structure and ground state.", "Sm is calculated as trivalent, with its 4f electrons held in the core, so their moment and levels are left out. Its PAW file is pslibrary's, regenerated with an added f projector that was set by agreement with VASP.", "Sm's empty 4f level may really lie below the conduction band, and narrow the gap.", "The gap in r²SCAN is usually too narrow, unless a real 4f level lies inside it."], "caution": "Some of these results are doubtful; see the notes after them.", "structure": {"cell": {"a": 7.867, "b": 12.746, "c": 10.599, "beta": 111.23}, "sites": [["Rb", "4e", 0, 0.1869, 0.25], ["Sm", "4e", 0, 0.8784, 0.25], ["P", "8f", 0.0391, 0.3337, 0.9909], ["P", "8f", 0.2181, 0.4766, 0.4407], ["O", "8f", 0.0608, 0.2517, 0.6087], ["O", "8f", 0.0668, 0.4322, 0.908], ["O", "8f", 0.1009, 0.3741, 0.4405], ["O", "8f", 0.1454, 0.0072, 0.4203], ["O", "8f", 0.2081, 0.3045, 0.1057], ["O", "8f", 0.2236, 0.0337, 0.6767]], "relaxed_in": "r²SCAN", "starting_structure": "a measured one from the Crystallography Open Database"}, "values": {"electron_frohlich_coupling": 3.31, "electron_polaron_binding_meV": 164, "electron_polaron_mass_m_e": 1.0, "hole_frohlich_coupling": null, "hole_polaron_binding_meV": null, "hole_polaron_mass_m_e": null, "mean_longitudinal_polar_phonon_meV": 47}, "ground_state": {"method": "r²SCAN", "program": "our DFT code", "energy_above_hull_meV_per_atom": 0, "magnetic_order_without_4f_moments": "none"}, "notes_on_the_results": {"notes": ["ε∞ is 2.59 and ε₀ is 6.96, and 1/ε∞ − 1/ε₀, as a mean over directions, is 0.240. The longitudinal polar modes that screen most lie between 13 and 161 meV. One mean stands for them only roughly.", "Electrons, at Γ: the conductivity mass is 0.51, and α uses ⟨√m⟩² = 0.52. Summed over the polar modes, α is 3.31, and with a mean phonon of 47 meV the length √(ħ/2mω) is 12.5 Å. The polaron is bound by 164 meV, and its mass is 1.0.", "Holes, at Γ: the conductivity mass is 5.6, and α uses ⟨√m⟩² = 10. Summed over the polar modes, α is 15.15, and with a mean phonon of 46 meV the length √(ħ/2mω) is 2.8 Å. The polaron is bound by 1260 meV, and its mass is 22000. With the band's anisotropy, the coupling is taken to add to the polaron's mass as α = 21.68 would in a round band. By direction and band, the masses run from about 2.2 to 69 or more, so one mass stands for them only roughly. The polaron's binding and mass are unsure, since so strongly coupled a carrier may well trap itself and hop, which a large polaron's model doesn't describe. None of these numbers for the holes counts as a value, since in r²SCAN another valley at the zone-boundary point k = (0.5, 0.5, 0), or a flat stretch of the band, lies within 0.05 eV of their edge, and the model leaves that out."]}, "run_times": {"this_property": ["Our DFT code, r²SCAN DFPT Γ-point phonons, permittivity and Born charges with their ground state (36 atoms, 3×3×3 k-mesh): 30 min on 16 vCPUs (Intel Xeon).", "Our DFT code, r²SCAN single point with band energies, 3 runs (36 atoms, 3×3×3 k-mesh): from 8 s (bands at 22 k-points) to 35 s (bands at 105 k-points) on 16 vCPUs, summing to 52 s.", "Together these used 8.3 vCPU-hours."]}}